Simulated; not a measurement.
{"formula": "NiRh2O6", "space_group": "P-31m", "property": "magnetic ground state among collinear orders", "method": {"name": "r²SCAN+U (U = 2.4 eV on Ni)", "program": "dft", "known_error": "On oxides and halides with a U in our tests, it told rightly whether a magnet has a net moment or is an antiferromagnet in 158 of 184, missed measured ordered moments by 0.3 μB on average, and gave an order to 10 of 11 that really have none. Its competing phases and elements may have used any of our builds. Put on one zero, their energies agreed within 0.13 meV per atom in nine of ten, but about one magnetic run in fifty ended in another state."}, "notes": ["The moments are spins alone, and a site's is that within a sphere whose radius is about 0.4 of its atom's shortest bond. That holds only a third to three quarters of a 4d or 5d ion's spin."], "caution": "Some of these results are doubtful; see the notes after them.", "values": {"magnetic_order": "ferrimagnetic", "kind_of_order_is_decided_in_this_method": true, "net_moment_μB_per_formula_unit": 2.0, "magnetisation_T": 0.25, "site_moments_μB": {"Ni": -1.56, "Rh": 0.71, "O": 0.29}, "spin_polarisation_at_fermi_level_percent": -100, "whole_band_gap_of_the_insulating_spin_eV": 2.33, "list_of_orders": [{"order": "the ground state's order (spins opposed in none of the Rh–Rh pairs at 2.91 Å and all of the Ni–Rh pairs at 3.61 Å)", "energy_meV_per_magnetic_atom": -19.1}, {"order": "parallel spins", "energy_meV_per_magnetic_atom": 0}, {"order": "spins opposed in none of the Rh–Rh pairs at 2.91 Å and half of the Ni–Rh pairs at 3.61 Å", "energy_meV_per_magnetic_atom": 14.8}]}, "structure": {"cell": {"a": 5.029, "c": 4.248}, "sites": [["Ni", "1a", 0, 0, 0], ["Rh", "2d", "1/3", "2/3", 0.5], ["O", "6k", 0.3483, 0, 0.2521]], "relaxed_in": "r²SCAN+U (U = 2.4 eV on Ni)", "starting_structure": "a calculated one from the Open Quantum Materials Database"}, "ground_state": {"method": "r²SCAN+U", "program": "dft", "energy_above_hull_meV_per_atom": 115}, "notes_on_the_results": {"notes": ["By their coarse meshes of k-points, the list's energies can be several meV off.", "The polarisation is averaged over about 0.1 eV, and is negative since it favours the minority spin.", "Spins are parallel out to 2.90 Å, and opposed in all of the Ni–Rh pairs at 3.60 Å and in none of the Ni–Ni pairs at 4.25 Å.", "This is the lowest state found from ten collinear starts. The list's distances and energies, per Ni or Rh atom, are from rougher runs with fewer k-points, on the structure relaxed from parallel spins. With the two compared states relaxed and with the full k-points, this state lies 30 meV per Ni or Rh atom below parallel spins. The list leaves out further states, from +29 up.", "The Ni and Rh ions lie on a symmetry axis and, by a rough count from the net moment, may have their d level partly filled, and no run started from a Jahn–Teller distortion that alternates from ion to ion. So r²SCAN+U could have missed a gap that needs such a distortion, or an order of the orbitals or charges.", "The electrons with a U may settle in several states, and this is the lowest that a search found in this cell.", "It is a half-metal, with its gap in the majority spin.", "The crystal comes out as a metal with its U, which suits insulators: a U favours moments, and an order of charges or orbitals that would open a gap can be missed.", "The ground state leaves out spin–orbit coupling, which is strong on Rh, and can change or remove the moments, and with them the order and any gap."]}}